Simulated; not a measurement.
{"formula": "RuIrBi6", "space_group": "C2/m", "property": "Bader charges", "method": {"name": "r²SCAN+rVV10, with Bader's analysis of the density", "program": "our DFT code", "known_error": "In our tests on over 100 crystals, our DFT code's and VASP's mean charges of an element differed by 0.01 e in the median, and by about 0.3 e at most, in perchlorates, where our DFT code's match a calculation with all the electrons."}, "notes": ["Sites are numbered by element in the order of the structure's list, and are given only where an element's atoms differ by 0.05 e or more.", "A Bader charge is not an oxidation state: in a salt it's usually smaller, and in an alloy it also counts how the atoms share the space.", "Our own script averages the atoms' charges, and gives any maximum of the density on a bond between two like atoms of a non-metal or metalloid to those atoms.", "Electrons between the atoms, as in an electride, count as an atom's unless the density has a maximum there.", "The values leave out spin–orbit coupling."], "caution": "The crystal's structure or ground state is in some doubt; see the notes after the results.", "values": {"mean_charges_e": {"Ru": -0.45, "Ir": -0.82, "Bi": 0.21}, "charges_of_unlike_sites_e": {"Bi1": 0.27, "Bi2": 0.15, "Bi3": 0.21, "Bi4": 0.21}, "mean_basin_volumes_Å3": {"Ru": 20.5, "Ir": 23.8, "Bi": 30.0}}, "structure": {"cell": {"a": 13.631, "b": 9.671, "c": 9.663, "beta": 134.78}, "sites": [["Ru", "4e", 0.25, 0.25, 0], ["Ir", "4f", 0.25, 0.25, 0.5], ["Bi", "4i", 0.16, 0, 0.5035], ["Bi", "4i", 0.17, 0, 0.8294], ["Bi", "8j", 0.0016, 0.3423, 0.6664], ["Bi", "8j", 0.1575, 0.1657, 0.1567]], "relaxed_in": "r²SCAN+rVV10", "starting_structure": "a calculated one from the Alexandria database"}, "ground_state": {"method": "r²SCAN+rVV10", "program": "our DFT code", "energy_above_hull_meV_per_atom": 68, "magnetic_order": "none"}, "notes_on_the_results": {"notes": ["The remaining notes are on the crystal's structure and ground state.", "Spin–orbit coupling takes the ground state's density of states at the Fermi level from 0.89 to 0.58 per eV per atom. So large a change may come from a sharp peak, and is then unreliable."]}, "run_times": {"this_property": ["Our DFT code, r²SCAN+rVV10 single point with Bader charges (16 atoms, 192 k-points): 55 s on 16 vCPUs (Intel Xeon)."]}}